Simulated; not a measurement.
{"formula": "KLaSe2", "space_group": "P6_3/mmc", "property": "relaxed structure and formation energy", "method": {"name": "r²SCAN+rVV10", "program": "dft"}, "notes": ["The hull is built from a list of measured and predicted phases of these elements, in the same method. Most of those were relaxed by a learned potential and then loosely by DFT, which in a few left the potential's cell as it was.", "The formation energy is relative to bcc K, double hcp La and trigonal Se.", "The gap in r²SCAN+rVV10 is typically 20 to 30% too narrow, by our tests."], "structure": {"cell": {"a": 4.401, "c": 15.247}, "sites": [["K", "2c", "1/3", "2/3", 0.25], ["La", "2a", 0, 0, 0], ["Se", "4f", "1/3", "2/3", 0.6072]], "relaxed_in": "r²SCAN+rVV10", "before_relaxation": {"source": "a guess, made by putting other elements into a structure that a learned potential had relaxed, and scaling its cell", "space_group": "P6_3/mmc", "cell": {"a": 4.219, "c": 16.854}, "sites": [["K", "2c", "1/3", "2/3", 0.25], ["La", "2a", 0, 0, 0], ["Se", "4f", "1/3", "2/3", 0.5912]]}}, "values": {"formation_energy_eV_per_atom": -2.087, "energy_above_hull_meV_per_atom": 10, "cohesive_energy_eV_per_atom": 4.73, "band_gap_eV": 2.54, "gap_is_direct": false, "least_direct_gap_eV": 2.85, "density_g_per_cm3": 4.36, "volume_Å3_per_atom": 31.97, "magnetic_order": "none", "dimensions_of_bonding": 3, "is_polar": false, "nearest_neighbours_Å": {"La–Se": 3.02, "K–Se": 3.35}, "neighbours": {"K": "6 Se at 3.35 Å [KSe₆ trigonal prism]", "La": "6 Se at 3.02 Å [LaSe₆ octahedron, angles 87 to 93°]", "Se": "3 La at 3.02 Å and 3 K at 3.35 Å"}, "lowest_mixture_of_other_formulas": [{"formula": "KLa5Se8", "space_group": "I-4", "share_of_atoms": 0.7, "formation_energy_eV_per_atom": -2.293, "structure_is_from": "Alexandria"}, {"formula": "K2Se", "space_group": "Fm-3m", "share_of_atoms": 0.3, "formation_energy_eV_per_atom": -1.292, "structure_is_from": "the Materials Project"}], "energy_above_that_mixture_meV_per_atom": -94}, "notes_on_the_results": {"notes": ["DFT reaches this structure both by itself and after a learned potential has taken the relaxation's first steps. No distortion of lower symmetry was looked for, except any that an order of spins or orbitals brings, so the crystal may be unstable against one.", "Through its 6 Se, La shares edges with 6 La. That count leaves out K.", "The crystal lies 10 meV per atom above another structure of this formula, one built by analogy with a form of KSmSe₂, in space group R-3m. That structure has a formation energy of −2.097 eV per atom and 31.8 Å³ per atom, and is listed with 4 atoms in its primitive cell. On its own mesh of k-points, that structure's gap is 2.7 eV in r²SCAN+rVV10.", "No moments survive from a start with parallel spins.", "The band gap is indirect, from a point near k = (0.11, 0.11, 0) to M. The least direct gap lies at M. Here k is in the reciprocal axes of the conventional cell."], "on_the_method": {"known_error": "On compounds with a large volume per atom in our tests, it missed measured formation enthalpies by 0.06 eV per atom and volumes by 1.7% on average. Its competing phases and elements may have used any of our builds. Put on one zero, their energies agreed within 0.13 meV per atom in nine of ten, but about one magnetic run in fifty ended in another state."}}, "run_times": {"relaxation_and_ground_state": ["The learned potential PET-MAD, first guess at the structure, which DFT may not use (8 atoms): 10 s on 4 vCPUs (AMD EPYC).", "r²SCAN+rVV10 single point, 3 runs (8 atoms): from 13 s (50 k-points, spin-polarised) to 16 s (243 k-points) on 4 vCPUs (Intel Xeon), summing to 44 s.", "r²SCAN+rVV10 relaxation, 3 runs (8 atoms, 50 k-points): from 14 s (2 steps) to 15 s (5 steps) on 4 vCPUs (Intel Xeon), summing to 44 s.", "r²SCAN+rVV10 single point with band energies, 2 runs (8 atoms, 50 k-points): 12 s (bands at 15 k-points) and 22 s (bands at 48 k-points) on 4 vCPUs (Intel Xeon).", "Together these used 8.8 vCPU-minutes."]}}